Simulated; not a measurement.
{"material": "amorphous SiO₂/largely crystalline HfO₂ with an oxide layer of 50% Gd and 50% Sm", "family": "dipole layers between amorphous silica and largely crystalline hafnia", "design": {"dopant": "Sm", "codopant": "Gd", "share": 50}, "added_cations_1e14_per_cm2": {"Gd": 3.63, "Sm": 3.63}, "method": "Learned potentials made this structure. NEP89 quenched the two films, and PET-MAD relaxed them, and then, with every mass set to 25 u, melted the middle of the stack at 5000 K, held it at 3200 K for 4.5 ps, cooled it to 1400 K in 9 ps and then to 100 K, and relaxed it. r²SCAN in VASP at 420 eV (PAW, Γ point, dipole correction) then relaxed it for up to 12 steps, towards 0.12 eV/Å. Atoms tagged 0 stayed where the potentials put them, and those tagged 2 moved as one body. A threshold shift is the vacuum step of a blank, which is the same stack with a layer of HfO₂, less this stack's. The learned potential is poor for open 4f shells, so it melted Y in place of Gd, and only the DFT relaxation tells the two apart. There Gd is trivalent, with its 4f electrons held in the core, so their levels are left out of the gap. The learned potential is poor for open 4f shells, so it melted Y in place of Sm, and only the DFT relaxation tells the two apart. There Sm is trivalent, with its 4f electrons held in the core, so their levels are left out of the gap. Our DFT code has no PAW file of Eu, Gd or Yb with 4f in the core, so VASP calculated these cells. The undoped ones are our DFT code's.", "check_against_measurements": "This method missed its check: for six elements, differences between mean shifts were 0.32 V off, where 0.25 was allowed and predicting no change gives 0.44. That supports a large change's direction, and not its size. The other quantities are unchecked. Measured with Gd alone, in other stacks: about −0.35 V from a cap of unknown dose, though +0.11 V without the gate's silicon overlayer (Caraveo-Frescas et al., Applied Physics Letters, 2012). No measured shift was compared for Sm.", "limits": "There is no silicon channel, gate metal or fixed charge, and the layer was put at the interface by hand. The potentials have no explicit long-range electrostatics. PET-MAD's energies favour large dipoles more than r²SCAN's do, so it probably exaggerates differences between layers. The slab's free faces can set its gap. The melt's height is fixed by an assumed volume for each oxide, which the added thickness mostly repeats.", "note": "This is one small glass. Its step scatters from glass to glass by 0.6 to 1.2 V, depending on the layer, so only the mean of many is a prediction. A state's shares are of its weight inside VASP's PAW spheres, and another division would give other shares.", "caution": "Some of these results are doubtful; see the notes after them.", "zero_of_the_shifts": "The blank only adds HfO₂ to HfO₂, which should shift nothing, yet its vacuum step lies 0.26 ± 0.05 V from that of the stack with no layer, for an unknown cause. So the zero of these shifts is unsure by about that much, and those from the blank were mostly more negative than the measured ones.", "threshold_shift_of_all_cells_V": {"mean": -0.564, "standard_error": 0.083, "cells": 127, "mean_from_the_stack_with_no_layer": -0.296}, "r2SCAN": {"vacuum_step_hafnia_less_silica_eV": -0.52, "slab_gap_eV": 4.036, "highest_filled_state_shares": {"O": 0.92, "Si": 0.0, "Hf": 0.04, "Sm": 0.02, "Gd": 0.02}, "lowest_empty_state_shares": {"O": 0.49, "Si": 0.33, "Hf": 0.02, "Sm": 0.02, "Gd": 0.14}, "threshold_shift_V": -1.479, "largest_force_left_eV_per_angstrom": 0.582, "dopants": {"Gd": {"effective_coordination_number": 4.86, "oxygen_bond_angstrom": 2.269, "share_of_its_oxygens_on_Si": 0.47, "share_of_its_oxygens_on_Hf": 0.53}, "Sm": {"effective_coordination_number": 5.63, "oxygen_bond_angstrom": 2.351, "share_of_its_oxygens_on_Si": 0.1, "share_of_its_oxygens_on_Hf": 0.81}}, "Si_O_Si_bridges": 44, "oxygens_on_one_Si": 8, "O_O_bonds": 0}, "HSE06_on_that_structure": {"slab_gap_eV": 5.037}, "structure_from_the_learned_potentials": {"cell_angstrom": [10.5, 10.5, 29.0], "elements": "O O O O Si O O Si O O O Si O O Si O O Si O O O O O O O O O O Si O Si O Si O O Si O Si O O O O Si O Si O O Si O O Si Si Si O O Si O O O O O Si Si O Si Si O Si Si Si O O O O O O O O O O O Hf Hf O Hf Hf O O O O O O O O O O O O O Hf O Hf O Hf O O O Hf O O O O Hf O O O O O Hf O Hf O Hf Hf Hf Hf Hf Hf Hf Hf O O O Hf Hf O O Hf O O O Hf O Hf Sm O O O Gd O Sm Gd Gd Sm O O O O Gd O O O Sm O", "tags": "10111101010011110011001101001001100010001001010101010111000000010100100111211111222121211122212122222212121112221111221211211111212212222222111211111111111111111111", "positions_angstrom": [[1.18, 1.992, 9.63], [8.316, 8.392, 5.249], [4.628, 4.545, 12.114], [2.94, 8.864, 14.188], [1.546, 2.083, 11.2], [8.87, 4.632, 12.057], [6.318, 6.711, 5.07], [4.133, 3.02, 12.407], [1.421, 1.264, 5.324], [6.322, 1.009, 10.032], [6.534, 1.057, 5.749], [5.37, 5.598, 5.762], [4.806, 9.36, 10.077], [4.336, 5.118, 9.426], [1.364, 9.624, 11.106], [0.854, 0.436, 15.143], [9.181, 1.003, 5.39], [1.27, 0.757, 8.621], [0.018, 9.144, 11.75], [8.119, 2.179, 11.528], [0.269, 9.429, 5.525], [5.67, 9.144, 5.557], [3.506, 6.188, 14.281], [3.35, 7.468, 8.918], [2.613, 5.385, 7.365], [6.673, 5.301, 10.683], [7.86, 4.992, 7.926], [8.038, 2.604, 7.107], [5.071, 5.455, 10.855], [3.978, 0.631, 5.525], [2.709, 4.539, 5.981], [9.041, 6.156, 9.903], [3.847, 8.1, 10.347], [3.137, 3.019, 6.278], [5.168, 0.045, 7.822], [8.206, 8.943, 8.149], [1.212, 9.916, 9.501], [0.126, 0.5, 5.907], [1.202, 4.577, 5.388], [2.591, 0.856, 7.694], [2.937, 2.86, 11.285], [9.595, 8.329, 7.57], [6.825, 8.054, 5.831], [4.67, 6.994, 11.187], [2.78, 1.459, 6.193], [5.467, 2.111, 12.173], [8.992, 4.563, 5.586], [8.099, 5.854, 11.24], [10.44, 6.802, 5.596], [3.489, 2.558, 13.785], [10.389, 5.257, 6.069], [3.813, 7.717, 14.805], [3.793, 6.082, 8.205], [0.215, 2.738, 11.878], [9.415, 3.617, 9.691], [6.738, 1.297, 11.596], [3.939, 5.173, 5.093], [8.042, 10.459, 7.583], [7.034, 8.044, 7.46], [0.086, 0.824, 7.52], [4.993, 6.322, 7.162], [9.786, 8.22, 5.955], [7.77, 4.099, 6.576], [7.401, 9.223, 9.553], [9.235, 4.966, 8.796], [5.946, 10.151, 9.267], [6.305, 4.276, 5.918], [5.329, 0.082, 6.199], [9.278, 3.255, 11.278], [7.97, 1.132, 6.472], [10.423, 5.112, 7.704], [2.589, 8.582, 11.226], [4.483, 8.924, 18.319], [2.051, 5.519, 17.96], [5.654, 7.129, 23.876], [9.744, 7.056, 20.228], [4.88, 3.659, 20.162], [7.357, 2.079, 18.656], [7.236, 8.897, 18.146], [1.884, 1.899, 17.859], [8.417, 1.878, 22.114], [1.697, 8.875, 23.502], [4.283, 0.126, 22.403], [9.876, 1.834, 18.298], [9.53, 3.628, 22.403], [5.768, 5.556, 19.888], [5.695, 5.372, 21.92], [3.853, 4.301, 16.244], [8.977, 8.528, 14.703], [7.006, 7.215, 20.048], [8.096, 7.124, 23.928], [2.844, 0.126, 23.927], [3.168, 5.376, 22.115], [0.786, 4.113, 15.467], [0.403, 7.128, 23.874], [1.806, 3.668, 19.89], [5.654, 3.625, 23.878], [0.446, 8.874, 21.917], [2.844, 3.625, 23.93], [1.696, 5.375, 23.502], [8.095, 0.125, 23.926], [6.949, 8.874, 23.503], [4.514, 0.091, 20.296], [1.697, 1.873, 23.502], [4.449, 7.173, 20.277], [0.445, 5.376, 21.916], [9.79, 0.072, 20.203], [0.658, 8.919, 19.735], [7.327, 5.047, 18.783], [3.167, 1.877, 22.114], [8.419, 8.875, 22.113], [8.416, 5.377, 22.112], [8.401, 7.087, 18.604], [7.03, 0.053, 20.028], [4.747, 5.783, 18.196], [9.758, 8.735, 18.218], [8.095, 3.627, 23.93], [5.695, 1.868, 21.92], [3.2, 7.297, 18.469], [0.444, 1.867, 21.918], [2.238, 5.452, 15.745], [0.706, 6.854, 15.706], [6.947, 1.874, 23.504], [5.838, 8.929, 19.803], [3.25, 0.147, 18.103], [0.683, 5.406, 19.686], [0.796, 1.883, 19.756], [8.639, 3.597, 18.406], [4.282, 3.627, 22.406], [5.76, 1.695, 19.846], [2.844, 7.125, 23.928], [5.695, 8.873, 21.92], [1.816, 0.145, 19.828], [9.533, 0.126, 22.401], [6.947, 5.375, 23.504], [3.167, 8.876, 22.113], [0.404, 3.628, 23.872], [4.282, 7.128, 22.403], [5.655, 0.127, 23.876], [0.403, 0.126, 23.874], [1.866, 8.894, 17.966], [8.494, 0.161, 18.555], [4.561, 1.728, 18.294], [9.533, 7.126, 22.401], [0.224, 9.024, 16.007], [3.611, 0.18, 16.239], [7.072, 0.003, 12.479], [1.768, 7.165, 19.94], [8.601, 8.996, 12.569], [1.816, 0.572, 11.84], [0.129, 2.127, 16.213], [9.51, 5.542, 15.72], [5.399, 5.811, 16.119], [3.386, 3.598, 18.261], [9.809, 5.511, 18.08], [7.673, 6.702, 16.585], [8.712, 0.076, 16.56], [8.804, 3.563, 16.423], [2.856, 0.531, 14.311], [5.452, 7.851, 14.995], [7.928, 7.062, 12.229], [9.75, 3.703, 20.178], [7.254, 8.895, 15.896], [3.474, 7.221, 16.406]]}, "structure_after_r2SCAN": {"cell_angstrom": [10.5, 10.5, 29.0], "elements": "O O O O Si O O Si O O O Si O O Si O O Si O O O O O O O O O O Si O Si O Si O O Si O Si O O O O Si O Si O O Si O O Si Si Si O O Si O O O O O Si Si O Si Si O Si Si Si O O O O O O O O O O O Hf Hf O Hf Hf O O O O O O O O O O O O O Hf O Hf O Hf O O O Hf O O O O Hf O O O O O Hf O Hf O Hf Hf Hf Hf Hf Hf Hf Hf O O O Hf Hf O O Hf O O O Hf O Hf Sm O O O Gd O Sm Gd Gd Sm O O O O Gd O O O Sm O", "tags": "10111101010011110011001101001001100010001001010101010111000000010100100111211111222121211122212122222212121112221111221211211111212212222222111211111111111111111111", "positions_angstrom": [[1.263, 2.144, 9.44], [8.316, 8.392, 5.249], [4.507, 4.832, 12.2], [1.752, 9.712, 13.768], [1.642, 2.275, 10.981], [8.717, 4.451, 12.05], [6.318, 6.711, 5.07], [4.22, 3.228, 12.378], [1.421, 1.264, 5.324], [6.311, 1.05, 9.986], [6.534, 1.057, 5.749], [5.37, 5.598, 5.762], [4.735, 9.443, 10.054], [4.346, 5.189, 9.468], [1.288, 9.765, 11.177], [-0.341, 1.449, 14.413], [9.181, 1.003, 5.39], [1.27, 0.757, 8.621], [-0.151, 9.399, 11.711], [8.3, 1.925, 11.444], [0.269, 9.429, 5.525], [5.67, 9.144, 5.557], [2.342, 7.074, 13.82], [3.319, 7.491, 8.891], [2.613, 5.385, 7.365], [6.629, 5.484, 10.77], [7.86, 4.992, 7.926], [8.038, 2.604, 7.107], [5.024, 5.626, 10.895], [3.978, 0.631, 5.525], [2.709, 4.539, 5.981], [9.035, 6.104, 9.982], [3.741, 8.2, 10.312], [3.137, 3.019, 6.278], [5.168, 0.045, 7.822], [8.206, 8.943, 8.149], [1.139, 9.97, 9.534], [0.126, 0.5, 5.907], [1.202, 4.577, 5.388], [2.591, 0.856, 7.694], [3.033, 3.004, 11.233], [9.595, 8.329, 7.57], [6.825, 8.054, 5.831], [4.624, 7.164, 11.173], [2.78, 1.459, 6.193], [5.664, 2.603, 11.922], [8.992, 4.563, 5.586], [8.115, 5.804, 11.342], [10.44, 6.802, 5.596], [3.715, 2.659, 13.745], [10.389, 5.257, 6.069], [2.687, 8.578, 14.366], [3.793, 6.082, 8.205], [0.341, 2.918, 11.725], [9.368, 3.58, 9.634], [6.702, 1.438, 11.531], [3.939, 5.173, 5.093], [8.042, 10.459, 7.583], [7.034, 8.044, 7.46], [0.086, 0.824, 7.52], [4.993, 6.322, 7.162], [9.786, 8.22, 5.955], [7.77, 4.099, 6.576], [7.394, 9.228, 9.58], [9.235, 4.966, 8.796], [5.905, 10.186, 9.262], [6.305, 4.276, 5.918], [5.329, 0.082, 6.199], [9.298, 3.187, 11.211], [7.97, 1.132, 6.472], [10.423, 5.112, 7.704], [2.505, 8.694, 11.214], [3.233, 9.88, 17.905], [0.844, 6.496, 17.492], [4.396, 8.127, 23.361], [8.495, 8.105, 19.731], [3.705, 4.63, 19.656], [6.15, 3.137, 18.172], [6.032, 9.971, 17.567], [0.67, 2.79, 17.538], [7.158, 2.875, 21.599], [0.438, 9.872, 22.987], [3.024, 1.124, 21.888], [8.632, 2.91, 17.747], [8.272, 4.625, 21.888], [4.59, 6.549, 19.386], [4.436, 6.37, 21.405], [2.689, 5.191, 15.738], [8.156, 9.163, 14.342], [5.786, 8.232, 19.456], [6.837, 8.121, 23.413], [1.586, 1.123, 23.412], [1.909, 6.374, 21.6], [-0.353, 5.076, 14.904], [-0.855, 8.125, 23.359], [0.514, 4.653, 19.45], [4.396, 4.623, 23.363], [-0.812, 9.871, 21.402], [1.586, 4.623, 23.415], [0.437, 6.373, 22.987], [6.837, 1.122, 23.411], [5.69, 9.872, 22.988], [3.282, 1.09, 19.811], [0.438, 2.871, 22.987], [3.246, 8.125, 19.799], [-0.814, 6.374, 21.401], [8.517, 1.096, 19.662], [-0.621, 9.833, 19.301], [6.084, 6.068, 18.206], [1.909, 2.874, 21.599], [7.16, 9.872, 21.598], [7.157, 6.374, 21.597], [7.218, 8.129, 18.016], [5.803, 1.06, 19.494], [3.528, 6.728, 17.738], [8.557, 9.758, 17.699], [6.837, 4.624, 23.415], [4.436, 2.865, 21.405], [2.003, 8.207, 18.051], [-0.814, 2.864, 21.403], [1.073, 6.382, 15.309], [-0.321, 7.809, 15.224], [5.689, 2.871, 22.989], [4.648, 9.926, 19.28], [1.939, 1.081, 17.887], [-0.561, 6.38, 19.214], [-0.501, 2.874, 19.257], [7.433, 4.682, 17.815], [3.023, 4.624, 21.891], [4.564, 2.692, 19.323], [1.586, 8.123, 23.413], [4.437, 9.871, 21.405], [0.531, 1.093, 19.457], [8.274, 1.124, 21.886], [5.689, 6.373, 22.989], [1.909, 9.873, 21.598], [-0.854, 4.625, 23.357], [3.024, 8.125, 21.888], [4.396, 1.124, 23.361], [-0.855, 1.123, 23.359], [0.652, 9.76, 17.69], [7.252, 1.213, 18.018], [3.386, 2.567, 17.756], [8.274, 8.124, 21.886], [-0.482, 10.008, 15.646], [1.8, 0.781, 15.979], [6.681, 0.184, 12.544], [0.545, 8.079, 19.527], [8.308, 9.161, 12.202], [1.805, 0.782, 11.641], [-1.33, 3.062, 15.512], [8.348, 6.679, 14.905], [4.319, 6.683, 15.687], [2.175, 4.526, 17.816], [8.602, 6.534, 17.618], [6.548, 7.74, 16.058], [7.569, 1.197, 16.008], [7.48, 4.724, 15.834], [1.826, 1.404, 14.008], [4.319, 8.725, 14.48], [8.095, 6.959, 12.449], [8.464, 4.7, 19.676], [6.249, 9.943, 15.159], [2.352, 8.155, 15.966]]}, "notes_on_the_results": {"known_limit": "Where our DFT code holds a lanthanide's 4f shell in the core, it uses pslibrary's PAW files with an added f projector. That projector was set by agreement with VASP, so a repeat in VASP isn't wholly independent. "}, "run_times": ["melt and quench of 2 cells with the learned potential PET-MAD, 64 runs (164 atoms): 3,923 to 6,856 s each on 4 vCPUs (AMD EPYC).", "r²SCAN relaxation in VASP, 127 runs (164 atoms): 1,276 to 7,498 s each on 16 vCPUs (AMD EPYC, Intel Xeon).", "HSE06 single point in VASP, 4 runs (164 atoms): 1,474 to 2,266 s each on 16 vCPUs (AMD EPYC)."]}